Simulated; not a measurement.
{"formula": "ZrFe2GeC", "space_group": "Cmcm", "property": "magnetocrystalline anisotropy and orbital moments", "method": {"name": "r²SCAN with spin–orbit coupling, in the projected form, by second variation, summed by tetrahedra, without the spins' canting", "program": "dft", "known_error": "On 20 ferromagnetic metals in our tests, given their measured structures and orders, it had the measured easy direction for 16 and the anisotropy constant within a factor of two for 10, but another order can reverse its sign. r²SCAN has no unique form for spins that can tilt. On 60 random magnets with small cells, in the DFT code but with smearing, older PAW data and coarser k-meshes, the spin–orbit part in its multicollinear form, which we trust less, differed from the projected form's by a median of 21%, and had the other sign for 6."}, "notes": ["The anisotropy is for 0 K, and includes the dipolar energy. We haven't tested the orbital moments against measurements.", "The remaining notes are on the crystal's structure and ground state.", "r²SCAN puts the magnetic metals Cr, Fe and Co too low in energy beside many of their compounds, so one that has been made can seem unstable, most of all where that element is among its competing phases.", "r²SCAN can give a metal moments that are too large, or that the real one lacks, and can choose the wrong order."], "values": {"anisotropy_constant_MJ_per_m3": 0.36, "anisotropy_energy_meV_per_magnetic_atom": 0.074, "easy_axis": "b", "hard_axis": "c", "direction_is_clear_of_the_k_point_error": true, "orbital_moments_μB": {"spins along b": {"Fe": 0.059}, "spins along a": {"Fe": 0.042}}}, "structure": {"cell": {"a": 3.44, "b": 10.885, "c": 7.023}, "sites": [["Zr", "4c", 0, 0.4656, 0.25], ["Fe", "8f", 0, 0.1617, 0.0527], ["Ge", "4c", 0, 0.7408, 0.25], ["C", "4a", 0, 0, 0]], "relaxed_in": "r²SCAN", "starting_structure": "a calculated one from the Alexandria database"}, "ground_state": {"method": "r²SCAN", "program": "dft", "energy_above_hull_meV_per_atom": 131, "magnetic_order": "antiferromagnetic"}, "notes_on_the_results": {"notes": ["In the calculated order, spins are parallel out to 2.68 Å, and opposed in all of the Fe–Fe pairs at 2.77 Å and in none at 3.44 Å. The real crystal's pattern can be another.", "Spin–orbit coupling is added to the collinear state by second variation. In r²SCAN the spin moments within atomic spheres are Fe ±1.94 μB.", "The easiest direction is b. Spins along a cost 0.074 meV per magnetic atom more, and along c, the hardest, 0.129. The barrier between the first two is K = 0.362 MJ/m³, to within about 0.019 from the k-points and how they are summed.", "In meV per magnetic atom, the energy along a less that along b is made of +0.082 from spin–orbit coupling in second variation with smearing, +0.008 from removing the smearing and −0.016 from the dipolar fields between the atoms (without a sample's shape). Half the change in each element's spin–orbit energy is Zr −0.011, Fe +0.093, Ge +0.001, C −0.002. That splits what two elements cause together equally between them, and would add up to the first part if second order were exact.", "Orbital moments are means over a site's atoms, projected on orthogonalised (Löwdin) atomic orbitals, in second variation, and positive where parallel to the atom's spin.", "The dipolar part is summed over the spin density of the run without spin–orbit coupling. It leaves out each atom's field on itself, taking an atom to be all the points that lie nearest to it. With touching spheres as the atoms, it would be −0.024 meV per magnetic atom, in place of −0.016.", "In its projected form, r²SCAN sees the spin density only along the direction that is being tested, so a tilt of the spins away from that direction has no exchange field. Symmetry lets the spins cant when they lie along some of these directions. The projected form leaves out the energy of that canting, which can exceed the whole anisotropy, and reverse its sign.", "The finest k-mesh has 1,296 points. The directions' energies are summed on it by tetrahedra, which have no smearing but converge more slowly with the k-mesh. The density, the spin and orbital moments and the elements' shares have a Gaussian smearing of 0.1 eV. The PAW data and the cutoff, of 561 eV, are the defaults of the DFT code."]}, "run_times": {"this_property": ["r²SCAN single point (20 atoms, 162 k-points, spin-polarised): 47 s on 8 vCPUs (Intel Xeon).", "NumPy and SciPy, dipolar sum over the spin density: 12 s on 8 vCPUs (Intel Xeon).", "r²SCAN single point with force-theorem magnetic anisotropy, continued from the converged state (20 atoms, 162 k-points, 1,296-point k-mesh for the non-self-consistent bands, spin-polarised): 10 min on 8 vCPUs (Intel Xeon).", "Together these used 90 vCPU-minutes."]}}